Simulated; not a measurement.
{"formula": "Sr3BiN", "space_group": "P6_3/mmc", "property": "infrared spectrum", "method": {"name": "r²SCAN+rVV10, from the harmonic vibrations at Γ and the Born charges, with the response to a field in r²SCAN", "program": "dft", "known_error": "In our tests of r²SCAN on 200 measured infrared and Raman lines of 41 crystals, half of the frequencies were within 1.6% and nine in ten within 7%, soft ones worst, but no intensity was compared with a measurement."}, "notes": ["By symmetry, the optical modes are A1g + E1g + 3E2g, seen in Raman spectra alone; 2A2u + 3E1u, seen in infrared spectra alone; and A2g + 2B1g + B1u + 2B2u + 2E2u, seen in neither.", "Only a few kinds of bond are examined in naming a mode's motion, so it may also stretch others.", "The lines are at their harmonic, transverse frequencies. Stability away from Γ wasn't calculated. Intensities are areas, averaged over directions and for a mole of the formula as it's written. A relative one has the largest as 100, and is null where symmetry forbids the line. Brackets give the direction of the field that is absorbed. Only the main shares of the kinetic energy are given.", "The values leave out spin–orbit coupling.", "The remaining notes are on the crystal's structure and ground state.", "Without spin–orbit coupling, the gap in r²SCAN+rVV10 of a compound of Pb, Bi or Po can be far wider than the real one, as it is in PbTe and Bi₂Te₃.", "With spin–orbit coupling a gap in r²SCAN+rVV10 is usually too narrow, so it needn't be nearer the real one than the gap without."], "values": {"infrared_active_lines": 5, "strongest_line_cm-1": 395, "its_intensity_km_per_mol": 2329, "total_intensity_km_per_mol": 4382, "highest_polar_longitudinal_frequency_cm-1": 451, "lines": [{"frequency_cm-1": 48, "symmetry": "A2u (∥ c)", "relative_intensity": 5, "raman_active": false, "kinetic_energy": "Bi 57%, Sr 42%"}, {"frequency_cm-1": 50, "symmetry": "A2g", "relative_intensity": null, "raman_active": false, "kinetic_energy": "Sr 100%"}, {"frequency_cm-1": 50, "symmetry": "B1g", "relative_intensity": null, "raman_active": false, "kinetic_energy": "Bi 100%"}, {"frequency_cm-1": 63, "symmetry": "E2g", "relative_intensity": null, "raman_active": true, "kinetic_energy": "Bi 92%"}, {"frequency_cm-1": 77, "symmetry": "E1u (⊥ c)", "relative_intensity": 8, "raman_active": false, "kinetic_energy": "Bi 56%, Sr 42%"}, {"frequency_cm-1": 84, "symmetry": "B1u", "relative_intensity": null, "raman_active": false, "kinetic_energy": "Sr 100%"}, {"frequency_cm-1": 89, "symmetry": "E1g", "relative_intensity": null, "raman_active": true, "kinetic_energy": "Sr 100%"}, {"frequency_cm-1": 102, "symmetry": "E2g", "relative_intensity": null, "raman_active": true, "kinetic_energy": "Sr 92%"}, {"frequency_cm-1": 128, "symmetry": "E2u", "relative_intensity": null, "raman_active": false, "kinetic_energy": "Sr 100%"}, {"frequency_cm-1": 139, "symmetry": "E1u (⊥ c)", "relative_intensity": 1, "raman_active": false, "kinetic_energy": "Sr 99%"}, {"frequency_cm-1": 146, "symmetry": "E2g", "relative_intensity": null, "raman_active": true, "kinetic_energy": "Sr 100%"}, {"frequency_cm-1": 175, "symmetry": "B1g", "relative_intensity": null, "raman_active": false, "kinetic_energy": "Sr 100%"}, {"frequency_cm-1": 180, "symmetry": "B2u", "relative_intensity": null, "raman_active": false, "kinetic_energy": "Sr 99%"}, {"frequency_cm-1": 210, "symmetry": "A1g", "relative_intensity": null, "raman_active": true, "kinetic_energy": "Sr 100%"}, {"frequency_cm-1": 300, "symmetry": "E2u", "relative_intensity": null, "raman_active": false, "kinetic_energy": "N 100%", "motion": "stretches Sr–N"}, {"frequency_cm-1": 314, "symmetry": "A2u (∥ c)", "relative_intensity": 73, "raman_active": false, "kinetic_energy": "N 96%", "motion": "stretches Sr–N"}, {"frequency_cm-1": 395, "symmetry": "E1u (⊥ c)", "relative_intensity": 100, "raman_active": false, "kinetic_energy": "N 95%", "motion": "stretches Sr–N"}, {"frequency_cm-1": 532, "symmetry": "B2u", "relative_intensity": null, "raman_active": false, "kinetic_energy": "N 99%", "motion": "stretches Sr–N"}]}, "structure": {"cell": {"a": 7.279, "c": 6.34}, "sites": [["Sr", "6h", 0.8455, 0.691, 0.25], ["Bi", "2c", "1/3", "2/3", 0.25], ["N", "2a", 0, 0, 0]], "relaxed_in": "r²SCAN+rVV10", "starting_structure": "a calculated one from the Alexandria database"}, "ground_state": {"method": "r²SCAN+rVV10", "program": "dft", "energy_above_hull_meV_per_atom": 19, "magnetic_order": "none"}, "notes_on_the_results": {"notes": ["The Born charges, as means over directions and each element's atoms, are 2.42 for Sr, −3.09 for Bi and −4.17 for N.", "The remaining notes are on the crystal's structure and ground state.", "The crystal lies 19 meV per atom above another structure of this formula, one from the Materials Project in space group Pm-3m."]}, "run_times": {"this_property": ["r²SCAN+rVV10 finite-difference Γ-point phonons with their ground state (10 atoms, 150 k-points): 86 s on 16 vCPUs (Intel Xeon).", "r²SCAN DFPT permittivity and Born charges with their ground state (10 atoms, 150 k-points, further k-points of its own for the field's response): 84 s on 16 vCPUs (AMD EPYC).", "Together these used 45 vCPU-minutes."]}}